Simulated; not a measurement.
{"formula": "LiBaScSe3", "space_group": "Cmcm", "property": "electric field gradients and quadrupole couplings", "method": {"name": "r²SCAN", "program": "dft", "known_error": "In our tests on 74 crystals, 83 quadrupole couplings of various elements lay typically 10% from the measured ones, and within 25% four times in five, though small ones can be far off."}, "notes": ["The gradients are for atoms at rest. Vzz is the tensor's principal value of largest size. A coupling is the size of eQVzz/h, for the isotope's tabulated quadrupole moment Q (Stone, IAEA, INDC(NDS)-0833, 2021). A site's number counts its element's sites in the structure's order.", "The remaining notes are on the crystal's structure and ground state.", "The gap in r²SCAN is typically 20 to 30% too narrow, by our tests."], "caution": "Some of these results are doubtful; see the notes after them.", "structure": {"cell": {"a": 4.136, "b": 13.9, "c": 10.281}, "sites": [["Li", "4c", 0, 0.4707, 0.25], ["Ba", "4c", 0, 0.7463, 0.25], ["Sc", "4a", 0, 0, 0], ["Se", "4c", 0, 0.0649, 0.25], ["Se", "8f", 0, 0.3717, 0.0511]], "relaxed_in": "r²SCAN", "starting_structure": "a calculated one from the Open Quantum Materials Database"}, "values": {"sites": {"Li": {"Vzz_1e21_V_per_m2": -0.024, "asymmetry": 0.01, "isotope": "7Li", "quadrupole_coupling_size_MHz": 0.024, "highest_NQR_line_MHz": 0.012}, "Ba": {"Vzz_1e21_V_per_m2": 2.11, "asymmetry": 0.32, "isotope": "137Ba", "quadrupole_coupling_size_MHz": 12.1, "highest_NQR_line_MHz": 6.13}, "Sc": {"Vzz_1e21_V_per_m2": 0.62, "asymmetry": 0.15, "Vzz_axis": "at 85° to its shortest bond (to Se)", "isotope": "45Sc", "quadrupole_coupling_size_MHz": 3.28, "highest_NQR_line_MHz": 0.701}, "Se1": {"Vzz_1e21_V_per_m2": -4.55, "asymmetry": 0.66}, "Se2": {"Vzz_1e21_V_per_m2": 3.79, "asymmetry": 0.96}}}, "ground_state": {"method": "r²SCAN", "program": "dft", "energy_above_hull_meV_per_atom": 7, "magnetic_order": "none"}, "notes_on_the_results": {"notes": ["Among the atoms of Sc, Vzz lies along 2 different directions.", "Where the asymmetry is near 1, Vzz's sign and axis say little."]}, "run_times": {"this_property": ["r²SCAN single point with electric field gradients (12 atoms, 144 k-points): 20 s on 4 vCPUs (Intel Xeon)."]}}